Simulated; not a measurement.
{"formula": "IrS2", "space_group": "Pnma", "property": "point defect", "of": {"defect": "P on S's site", "site": ["S", "4c", 0.2633, 0.25, 0.6792]}, "method": {"name": "r²SCAN supercell at one k-point, searched from several starting structures in PBEsol, corrected for its size, and set against HSE06's band edges", "program": "VASP 6.6.1, with our DFT code for the band edges and the permittivity, and pydefect 0.10.1 for the correction", "known_error": "Twenty-four acceptors' levels were 0.26 eV from measured ones on average, and mostly too deep; formation energies were 0.5 eV off for Schottky and Frenkel pairs, nearly all in halides, and a like calculation of neutral oxygen vacancies was 0.8 eV off."}, "notes": ["This method can miss carriers that trap themselves on low-spin Co in its oxides, so it may miss one on Ir here, and a shallow level may in truth be deep.", "Only the nearest neighbours are listed, so longer bonds may be left out."], "caution": "The crystal's structure or ground state is in some doubt; see the notes after the results.", "values": {"host_band_gap_eV": 1.13, "stable_charges": [0, -1], "transition_levels": [{"charges": "0/-1", "above_valence_band_eV": 0.05, "below_conduction_band_eV": 1.08, "kind": "shallow acceptor"}], "formation_energy_with_fermi_level_at_valence_band_top_eV": {"0": 0.95, "-1": 1.0}, "formation_energy_with_fermi_level_in_mid_gap_eV": 0.44, "growth_for_these_energies": {"favours_the_defect": "most", "chemical_potentials_from_elements_at_0_K_eV": {"P": -1.17, "S": -0.07}, "in_equilibrium_with": ["solid IrPS (structure by analogy)"]}}, "structure": {"cell": {"a": 19.949, "b": 3.58, "c": 5.655}, "sites": [["Ir", "4c", 0.0773, 0.25, 0.0733], ["Ir", "4c", 0.3038, 0.25, 0.0588], ["S", "4c", 0.1237, 0.25, 0.4531], ["S", "4c", 0.2633, 0.25, 0.6792], ["S", "4c", 0.3591, 0.25, 0.4366], ["S", "4c", 0.4914, 0.25, 0.723]], "relaxed_in": "r²SCAN", "starting_structure": "a measured one from the Crystallography Open Database"}, "ground_state": {"method": "r²SCAN", "program": "our DFT code", "energy_above_hull_meV_per_atom": 0, "magnetic_order": "none"}, "notes_on_the_results": {"notes": ["Charges from +1 to −1 were calculated, in a supercell of 96 atoms whose images lie 9.1 Å apart. There, at one mean-value k-point, away from Γ, VASP relaxed ten defect structures with PBEsol, and then, with r²SCAN, the best at each charge that the defect held. A relaxation stops, often at its first step in the second functional, once it is predicted to gain under 4 meV more in the first or 8 meV in the second, and that gain is counted. One that runs out of steps may have up to 50 meV left. The size correction (after Kumagai and Oba) uses a static permittivity of 14.5 to 18.8 by axis. Of three sites it is on the one that is lowest at a charge of −1, by 0.16 and 1.55 eV in PBEsol. Its other charges were started only there, and on another site its levels may differ. Of the four sites that S has, only three were calculated.", "Aligned by the mean electrostatic potential, HSE06's valence-band top lies 0.39 eV below r²SCAN's, and its conduction-band bottom 0.10 eV above r²SCAN's, whose gap is 0.64 eV with the supercell's settings. These values leave out spin–orbit coupling, which hardly changes the ground state's gap. Unless it is said below, a deep level stays put while those edges move, so its depth changes by that edge's shift.", "The level (0/−1) is shallow: no deeper state of its hole was found by a search that began in PBEsol, and a hydrogen-like model with a calculated band mass of 1 free-electron masses binds it by roughly 0.053 eV.", "At a charge of −1, it has 1 S at 2.22 Å and 3 Ir at 2.30 to 2.34 Å, where S had 3 Ir at 2.29 to 2.34 Å and 1 S at 2.35 Å.", "With the Fermi level less than 0.13 eV below the conduction-band bottom its energy is below zero, so it would form until it had pushed the Fermi level back.", "The remaining notes are on the crystal's structure and ground state.", "Only estimates put some other structures of this formula higher, so one may still be lower. They rest partly on stored DFT results in our DFT code's r²SCAN, and partly on a structure that a learned potential relaxed, and DFT didn't.", "At its size, the gap in r²SCAN is typically 20 to 40% too narrow, by our tests, and can be under half the real one."]}, "run_times": {"this_property": ["Our DFT code, r²SCAN single point (24 atoms, 24 k-points): 14 s on 4 vCPUs (AMD EPYC).", "Our DFT code, HSE06 single point with band energies (24 atoms, 42 k-points, bands at 4 k-points): 3.2 min on 32 vCPUs (AMD EPYC).", "Our DFT code, r²SCAN single point with band energies (24 atoms, 80 k-points, bands at 4 k-points): 9 s on 16 vCPUs (AMD EPYC).", "Our DFT code, r²SCAN DFPT Γ-point phonons, permittivity and Born charges with their ground state (24 atoms, 96 k-points, further k-points of its own for the field's response): 4.4 min on 16 vCPUs (AMD EPYC).", "pydefect, finite-size charge corrections, 9 runs: 2 s each on 4 vCPUs, summing to 18 s.", "Its runs, timed or not, include those on the perfect crystal, and any on an element, but not those behind its hull of competing phases."]}}